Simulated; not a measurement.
{"step": "MoCp(CO)2(NO)* + H* → Mo(CO)2(NO)* + CpH*", "covered_by": "H*, 8 in the cell, or 4.6 a nm²", "abbreviations": {"CpH": "cyclopentadiene, C5H6", "Cp": "cyclopentadienyl, C5H5"}, "face": "Mo(110)", "about": "Part of a network of reactions for the thermal atomic layer deposition of Mo on itself. The slab was cut from the crystal at rev-vdW-DF2's lattice (a = 3.149 Å), and is 6.7 Å thick, with its lowest 50% of atoms held. In rev-vdW-DF2's tests of this slab with Cl, CO and an adatom, a finer k-mesh than the energies' moved an energy of adsorption by up to 0.03 eV (1.5%), a wider cell (where the site was the same) by 0.02 eV (0.8%), and more held layers by 0.02 eV (0.9%), where the percentages are of those energies' mean size. ", "method": "Plane-wave PAW DFT in our DFT code. rev-vdW-DF2 made the structures and vibrations, from starts that learned potentials proposed, and r²SCAN+rVV10, optB88-vdW and RPBE are single points on those structures. optB88-vdW is close kin to rev-vdW-DF2, so their agreement shows little. RPBE has no dispersion, so it binds large fragments too weakly, to the slab and to each other. A star marks what is adsorbed. Energies are electronic, with no zero-point energy unless they say so. PET-MAD ran with D3 dispersion. The slab is Mo100, with its lowest 50 atoms held, in a cell of 1.75 nm² by 25 Å, with a dipole correction. Its k-mesh is 2×2 shifted for structures and 3×3 for energies, which are extrapolated from a Gaussian smearing of 0.2 eV. Each energy had a search for lower electronic states. rev-vdW-DF2's also tested for a magnet, and the other methods have spin only where it found one. In a bond or a structure the slab's atoms are marked (s) and the layer's (l), and z is from the slab's highest atom under the layer alone. Atoms count as bonded within 1.22 times the sum of their covalent radii plus 0.1 Å, and hollows of different stacking aren't told apart. Wavenumbers are with the slab held still, so by the reduced mass the stretch of a bond to one of its atoms is too low, by up to about half where that atom is much the lighter. The layer is held still too, so the stretch of a heavy atom's bond to one of its light atoms can be several times too low. The layer's copies are spectators, and whatever the equation names is added to them. Every structure has that same count, which stay whole on the slab but are arranged anew, and its energy is taken against the layer alone, as its own search arranged it, which needn't be the lowest way. What is added can squeeze the spectators into the rest of a small cell, which can cost more than on a wide face at this coverage. Only a metal atom that is added, bare or in a complex, may bond to spectators, and not if one of its ligands is their like. Any other bond to one counts as another species, and so as another step. Whether such a layer would form, or last at a process's temperature, isn't tested here. Each reactant and product is at its lowest found, in a cell of its own with the whole layer. But MoCp(CO)2(NO)* was sought by landing the free molecule, so a lower form may lie behind a barrier. A path may pass through such a form, and the values still count from the given one.", "the_layer_alone_in_rev-vdW-DF2": {"copies_by_their_bonds": {"H to 3 Mo": 8}}, "search": "The learned potential PET-MAD began 64 scans, and refined the lowest. DFT tried 1 of its lowest paths, and a lower one may exist. Moves between sites, of the spectators too, are taken to be faster than the step.", "known_errors": ["Against 15 barriers of small molecules on Ru, Rh, Ir and NiAl, derived from measurements (three are those of functionals that match molecular beams, one of them RPBE), the mean absolute error was 0.41 eV (46% of the mean size) in rev-vdW-DF2, 0.50 (55%) in r²SCAN+rVV10, 0.35 (39%) in optB88-vdW and 0.16 (18%) in RPBE. On average rev-vdW-DF2 put the 7 from the gas 0.56 eV (77%) too low, the 5 splittings on the surface 0.29 eV (31%) too low and the 3 recombinations 0.28 eV (22%) too high. In rev-vdW-DF2, 29 differences between them of over 0.2 eV (0.87 on average) were 58% off, and 86% had the right sign. So rev-vdW-DF2 missed our pass mark (0.2 eV and 25%, with differences under 50% off and 85% right in sign). RPBE met it. Trends between faces are barely tested. No measured case had a halogen, a precursor or a large ligand, or was on Mo or a silicide.", "In all 26 whole reactions that were checked against tabulated enthalpies (of metal halides, carbonyls and RuO₄), all four methods put the way from the gaseous precursor to the film too far uphill, by a mean 1.6 to 1.9 eV a molecule (47% to 57% of the mean size). Their spread doesn't show this error, and how it's shared among the steps is unknown.", "That check is of clean faces. Among spectators only two values were checked, water's binding among O on Ru and CO's barrier to burning among O on Rh (with 0.44 of a layer, against the measured 0.5), and the mean absolute error was 0.18 eV (20% of the mean size) in rev-vdW-DF2, 0.33 (37%) in r²SCAN+rVV10, 0.18 (21%) in optB88-vdW and 0.27 (30%) in RPBE. These are too few for a pass.", "A lower arrangement may exist. A fragment that is no step's reactant has seldom had such a start.", "Of 161 random states and tops on covered faces, a search twice as long from another seed found one lower by over 0.1 eV for 29 (18%), by 1.12 eV at most, and only a higher one for 25. It found one for 1 of the 2 that had none.", "In 14 random cases with no spin in the narrower cells, VASP's r²SCAN+rVV10 gave the saddles' heights over their two ends within 0.008 eV of this program's on average (1.0% of their mean size), and 0.04 eV at worst."], "outcome": "On the lowest proposed path DFT couldn't converge this step's saddle, so the barrier is only an estimate, which may be too high or too low. The top is no stationary point: DFT relaxed it with its reacting coordinates held where PET-MAD's path was highest, and with springs on any other bond within the adsorbate that was about to part. Its distances from the slab were held too, as a first relaxation slid away from that point or was otherwise unsound. ", "in_rev-vdW-DF2": {"apart": {"MoCp(CO)2(NO)*": "Mo to 3 Mo; C to 3 Mo (×2); O to 1 Mo; O to 2 Mo (×2); N to 3 Mo", "H*": "H to 3 Mo"}, "at_the_top": {"bonds_to_the_slab_Å": {"Mo1–Mo(s)": [2.59, 2.62, 2.84, 3.0], "C14–Mo(s)": [2.11, 2.29, 2.32], "O15–Mo(s)": [2.1], "N16–Mo(s)": [1.98, 2.21, 2.29], "O17–Mo(s)": [2.09, 2.28], "H18–Mo(s)": [1.86, 1.94]}, "own_bonds_Å": {"Mo1–C2": 2.31, "Mo1–C4": 2.57, "C2–C4": 1.44, "C4–C6": 1.43, "C6–C8": 1.41, "C2–C10": 1.43, "C8–C10": 1.41, "Mo1–C12": 1.99, "C12–O13": 1.17, "Mo1–C14": 2.17, "C14–O15": 1.3, "Mo1–N16": 2.27, "N16–O17": 1.5}, "bader_charge_e": -2.69, "bader_charges_e": {"Mo1": 0.99, "C2": -0.21, "C4": -0.15, "C6": -0.1, "C8": -0.03, "C10": -0.05, "C12": 0.74, "O13": -1.11, "C14": -0.09, "O15": -1.06, "N16": -0.79, "O17": -0.68}, "work_function_eV": {"the_layer_alone": 4.85, "with_it": 4.84}, "wavenumbers_cm-1": "107i 29 55 63 77 82 91 121 134 163 176 207 260 282 297 310 313 328 376 387 410 419 435 460 533 569 588 617 710 727 780 800 806 827 871 983 991 1029 1042 1045 1103 1192 1231 1305 1315 1395 1411 1443 1882 2973 3093 3124 3141 3161", "to_the_nearest_spectators_Å": ["C12–H(l) 2.63", "H18–H(l) 2.64", "C14–H(l) 2.73"]}}, "notes": ["Some of the clean face's values are from a cell of another width.", "The clean face's top is no saddle.", "Past the top further bonds part, to give MoN(CO)2* + CpH* + O*, so the path doesn't end at the equation's products."], "doubts": ["Some of these results are doubtful; see the notes after them."], "notes_on_the_results": {"doubts": ["In rev-vdW-DF2 2 of 4 starts of MoCp(CO)2(NO)* on the clean face didn't stay as they were. The lowest of those became MoCpN(CO)2* + O*, 3.82 eV below the given state, which may be short-lived.", "On PET-MAD 39 of 112 starts of MoCp(CO)2(NO)* on the clean face broke up, so it may split as it lands. Its state is only the lowest that stayed whole."]}, "run_times": ["a search for a fragment's layers with the learned potential PET-MAD (142 atoms): 2,122 s on 16 vCPUs (AMD EPYC).", "anneals by molecular dynamics, and relaxations with a learned potential, and not DFT (108 atoms): 107 s on one shared H100.", "relaxations with a learned potential, and not DFT (108 atoms): 2 s on one shared H100.", "rev-vdW-DF2 relaxation of a slab in our DFT code, 4 runs (108 atoms): 71 to 119 s each on 16 vCPUs (AMD EPYC).", "rev-vdW-DF2 single point on a slab in our DFT code, with a search for lower electronic states, 2 runs (108 atoms): 48 to 314 s each on 16 vCPUs (AMD EPYC).", "a search for a fragment's poses with the learned potential PET-MAD (117 atoms): 1,291 s on 16 vCPUs (AMD EPYC).", "a search for a step's saddles with the learned potential PET-MAD, 2 runs (118 to 126 atoms): 5,779 to 6,628 s each on 16 vCPUs (AMD EPYC).", "a search for a fragment's poses among spectators with the learned potential PET-MAD (125 atoms): 1,042 s on 16 vCPUs (AMD EPYC).", "rev-vdW-DF2 search for a saddle and its ends in our DFT code, with the learned potential PET-MAD choosing the steps (126 atoms): 13,325 s on 16 vCPUs (Intel Xeon).", "a run of our DFT code that needed more memory, 2 runs (108 to 126 atoms): 444 to 574 s each on 16 vCPUs (AMD EPYC).", "rev-vdW-DF2 single point on a slab in our DFT code, with a search for lower electronic states, 2 runs (108 to 126 atoms): 205 to 297 s each on 32 vCPUs (AMD EPYC).", "r²SCAN+rVV10 single point on a slab in our DFT code, with a search for lower electronic states, 2 runs (108 to 126 atoms): 216 to 931 s each on 16 vCPUs (AMD EPYC, Intel Xeon).", "optB88-vdW single point on a slab in our DFT code, with a search for lower electronic states, 2 runs (108 to 126 atoms): 85 to 277 s each on 16 vCPUs (AMD EPYC, Intel Xeon).", "RPBE single point on a slab in our DFT code, with a search for lower electronic states, 2 runs (108 to 126 atoms): 67 to 116 s each on 16 vCPUs (AMD EPYC, Intel Xeon).", "rev-vdW-DF2 relaxation of a held top in our DFT code, with the learned potential PET-MAD choosing the steps (126 atoms): 378 s on 16 vCPUs (Intel Xeon).", "rev-vdW-DF2 force constants of an adsorbate by finite differences in our DFT code, 3 runs (126 atoms): 1,326 to 1,652 s each on 16 vCPUs (AMD EPYC)."]}